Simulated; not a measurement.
{"material": "amorphous Sb₅S₇₃Te₂₂", "family": "infrared chalcogenide glasses", "design": {"base": "S", "second": "Sb", "second_percent": 5, "third": "Te", "third_percent": 22, "fourth": null, "fourth_percent": 0}, "nominal_atomic_percent": {"S": 73.0, "Sb": 5.0, "Te": 22.0}, "method": "One cell of this glass. A learned potential (a NEP) made a melt of about 100 atoms at 1400 K. The DFT code then cooled it on r²SCAN+rVV10's own forces, from 1200 to 300 K at 14 K/ps under 0.3 GPa, at Γ, with large-core PAW datasets, a cutoff of 300 eV, a smearing of 0.15 eV, steps of 7 fs and a loose convergence of the electrons. It then relaxed the atoms and the volume at 0 K, with its usual datasets. One cell's values scatter about the glass's. The load was chosen to bring six trial glasses near their measured densities when a learned potential cooled them. So fast a quench leaves more disorder than a real glass has, and the composition may really crystallise or unmix. The DFT code calculated the cells in r²SCAN+rVV10 at Γ, without spin. A cell counts as relaxed if no force is over 0.15 eV/Å. A learned potential proposes how the ions follow a strain or a field, and directions in which it slides are pinned. That can leave one cell's modulus a fifth too high. The moduli are Voigt's averages, an upper bound. Neighbours are counted within 0.4 Å of the sum of their covalent radii but not across four-membered rings, and their means are over the atoms. The mean bond length averages each kind of bond's median. The formation energy is from the elements' crystals, in the same build and at the same cutoff but on their own k-meshes, with no correction. The electrons' responses are plain r²SCAN's. ε∞ and the Born charges are by perturbation theory, on a shifted 2×2×2 mesh. The spectrum is the DFT code's, of independent electrons on a 2×2×2 mesh, with the empty bands raised by HSE06's shift. Tauc's line is fitted where α is 100,000 to 400,000 per cm. The index is at 1550 nm, from that spectrum alone. The index leaves out the defects' absorption, below the Tauc gap or under 0.25 eV in r²SCAN. From that cut up to the foot of the range of Tauc's fit, or to 0.2 eV above the cut if that is higher, ε₂ is capped by a curve of Tauc's form, (1 − cut/E)², which is scaled to meet the spectrum there, so that ε₂ falls to zero with no step. That shape is a choice. The cut, and the share of ε₂ that the cap keeps, are the whole glass's. A nearly gapless cell's index can be a fifth from the others'.", "check_against_measurements": "None of these values has been checked against measurements.", "atoms_in_the_cell": {"S": 72, "Sb": 4, "Te": 22}, "density_g_per_cm3": 3.181, "youngs_modulus_gpa": null, "mean_coordination": 2.061, "mean_bond_length_angstrom": 2.278, "formation_energy_ev_per_atom": 0.065, "static_dielectric_constant": 7.519, "refractive_index": 2.471, "tauc_gap_ev": null, "bulk_modulus_gpa": null, "shear_modulus_gpa": null, "electronic_dielectric_constant": 6.089, "hse06_gap_between_levels_at_gamma_ev": 1.902, "failures": [], "structure_relaxed_by_dft": {"cubic_cell_side_angstrom": 14.3, "positions_angstrom": {"S": [[11.194, 9.644, 1.379], [0.544, 9.435, 1.037], [8.113, 5.658, 9.946], [4.113, 11.588, 2.846], [4.384, 3.162, 6.957], [0.279, 4.978, 6.657], [5.365, 7.46, 10.443], [7.7, 9.42, 3.964], [9.764, 9.452, 9.814], [13.138, 7.968, 3.979], [8.15, 5.916, 6.143], [6.406, 0.744, 4.127], [6.457, 2.336, 10.459], [11.303, 11.094, 9.617], [13.152, 2.297, 4.688], [9.206, 2.933, 3.629], [13.098, 13.834, 0.133], [3.827, 11.371, 14.017], [2.411, 10.276, 10.99], [11.103, 2.749, 10.423], [2.193, 7.132, 4.666], [2.792, 8.625, 3.379], [11.585, 11.761, 11.42], [7.399, 7.976, 1.013], [5.105, 10.807, 1.2], [9.195, 9.544, 11.704], [0.51, 13.989, 8.532], [1.293, 1.895, 1.567], [8.05, 11.302, 3.246], [3.678, 3.755, 5.167], [4.281, 12.107, 8.91], [0.672, 10.152, 9.768], [6.127, 5.546, 10.547], [9.719, 5.905, 1.869], [3.602, 13.491, 5.679], [0.958, 3.916, 1.529], [7.284, 7.213, 13.388], [6.051, 3.34, 13.959], [7.641, 12.755, 6.177], [4.251, 2.423, 14.281], [11.656, 0.957, 4.106], [6.095, 9.722, 5.3], [4.09, 13.421, 14.032], [0.674, 13.479, 3.582], [2.138, 8.21, 1.449], [9.075, 12.347, 4.683], [9.978, 1.562, 5.043], [12.278, 6.579, 8.478], [12.829, 4.125, 3.783], [7.697, 6.323, 2.171], [9.639, 4.755, 12.964], [13.024, 10.382, 12.425], [9.917, 4.273, 0.671], [2.092, 6.713, 12.948], [6.789, 0.586, 9.463], [8.86, 12.314, 14.213], [11.143, 7.691, 7.153], [3.986, 10.236, 9.705], [6.199, 0.278, 2.131], [7.41, 10.678, 11.921], [13.357, 11.046, 5.991], [7.908, 12.594, 12.329], [3.948, 5.963, 13.494], [5.003, 6.561, 7.171], [13.183, 5.483, 13.006], [8.701, 0.728, 8.723], [14.223, 6.652, 7.773], [13.217, 4.042, 1.769], [11.928, 11.13, 2.602], [3.227, 4.039, 8.435], [13.658, 9.14, 10.992], [8.122, 11.597, 7.735]], "Sb": [[12.947, 7.895, 1.539], [11.638, 9.836, 4.678], [5.052, 8.048, 12.841], [3.816, 13.951, 2.151]], "Te": [[3.25, 0.648, 10.716], [2.848, 11.535, 6.873], [7.534, 1.877, 12.706], [11.131, 6.601, 12.533], [9.187, 0.158, 0.941], [2.896, 2.89, 12.304], [0.972, 3.151, 8.153], [4.498, 6.234, 5.019], [12.518, 14.202, 7.92], [11.37, 1.113, 13.866], [10.411, 6.212, 5.378], [1.697, 6.405, 10.586], [14.036, 4.452, 10.945], [6.971, 9.353, 7.45], [11.894, 2.538, 8.094], [10.037, 0.61, 10.839], [0.853, 11.233, 4.389], [0.575, 1.068, 13.626], [8.216, 4.308, 7.964], [0.818, 13.679, 10.979], [6.945, 3.077, 4.394], [1.688, 0.584, 5.328]]}}, "notes_on_the_results": {"why_null": "Values of tauc_gap_ev that aren't known to be sound are left out. Values of youngs_modulus_gpa, bulk_modulus_gpa and shear_modulus_gpa that aren't known to be sound are left out."}, "run_times": ["melt and quench on a learned NEP in LAMMPS, and an anneal on PET-MAD-S 1.6, of which only 4 hot melts are used here, 6 runs (98 to 102 atoms): 759 to 841 s each on 4 vCPUs (Intel Xeon).", "r²SCAN+rVV10 dynamics in the DFT code, for one of a quench's four stages, 16 runs (98 to 102 atoms): 254 to 476 s each on one H100.", "r²SCAN+rVV10 relaxation, 4 runs (98 to 102 atoms): 73 to 315 s each on 8 vCPUs (AMD EPYC).", "r²SCAN optical spectrum and HSE06 levels in the DFT code, 4 runs (98 to 102 atoms): 68 to 235 s each on 16 vCPUs (AMD EPYC, Intel Xeon).", "r²SCAN+rVV10 elastic constants in the DFT code, with the ions' moves proposed by the learned potential PET-MAD-S 1.6, 4 runs (98 to 102 atoms): 187 to 279 s each on 16 vCPUs (AMD EPYC, Intel Xeon).", "r²SCAN response to a field in the DFT code, 4 runs (98 to 102 atoms): 14 to 18 s each on one H100.", "r²SCAN+rVV10 force constants in the DFT code, along moves proposed by the learned potential PET-MAD-S 1.6, 4 runs (98 to 102 atoms): 103 to 168 s each on 16 vCPUs (AMD EPYC, Intel Xeon)."]}